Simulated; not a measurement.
{"formula": "LuAg3Cl6", "space_group": "R-3", "property": "effective masses", "method": {"name": "r²SCAN+rVV10 without spin–orbit coupling or phonons, as the bare bands' conductivity masses, averaged over each edge's carriers at 300 K", "program": "The DFT code and BoltzTraP2 26.3.1", "known_error": "In our tests against HSE06 with spin–orbit coupling, r²SCAN's mean masses were 8% off for the electrons of 12 semiconductors and 13% off for the holes of nine, which were mostly too light."}, "notes": ["A carrier's mass is the harmonic mean over directions.", "The distance to the next band is the least at one k-point, among the states within 0.1 eV of the edge.", "Spin–orbit coupling splits a degenerate valence top, and can make the holes' density-of-states mass lighter.", "Coordinates of k are in the reciprocal axes of the conventional cell.", "The remaining notes are on the crystal's structure and ground state.", "r²SCAN+rVV10 puts Cu's and Ag's filled d levels too high, so such a compound's gap is typically 1 to 2 eV too narrow, and can close."], "values": {"electron_mass_mₑ": 0.37, "electron_masses_by_direction_mₑ": {"in the ab plane": 0.36, "along c": 0.38}, "electron_density_of_states_mass_mₑ": 0.36, "effective_density_of_conduction_states_at_300_K_per_cm3": 5.4e+18, "conduction_bottom_at": "Γ", "distance_to_the_next_conduction_band_eV": 1.52, "hole_mass_mₑ": 2.7, "hole_masses_by_direction_mₑ": {"in the ab plane": 2.2, "along c": 4.7}, "hole_density_of_states_mass_mₑ": 7.6, "effective_density_of_valence_states_at_300_K_per_cm3": 5.2e+20, "valence_top_at": "zone-boundary point k = (0, 0, 1.5)", "distance_to_the_next_valence_band_eV": 0.0}, "structure": {"cell": {"a": 6.798, "c": 18.02}, "sites": [["Ag", "3a", 0, 0, 0], ["Ag", "6c", 0, 0, 0.3014], ["Lu", "3b", 0, 0, 0.5], ["Cl", "18f", 0.019, 0.3181, 0.5831]], "relaxed_in": "r²SCAN+rVV10", "starting_structure": "a calculated one from the Alexandria database"}, "ground_state": {"method": "r²SCAN+rVV10", "program": "dft", "energy_above_hull_meV_per_atom": 18, "magnetic_order": "none"}, "notes_on_the_results": {"notes": ["Two bands meet at the valence top, to within 5 meV."]}, "run_times": {"this_property": ["r²SCAN+rVV10 single point with band energies (10 atoms, 50 k-points, bands at 40 k-points): 7 s on 4 vCPUs (AMD EPYC).", "r²SCAN+rVV10 single point with band energies, 5 runs (10 atoms, 50 k-points): from 5 s (bands at 55 k-points) to 15 s (bands at 320 k-points) on 16 vCPUs, summing to 61 s.", "BoltzTraP2, band interpolation and Boltzmann transport (10 atoms, 6 bands, 612 irreducible k-points): 23 s on 4 vCPUs (Intel Xeon).", "Together these used 18 vCPU-minutes."]}}